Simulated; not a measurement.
{"formula": "ScCrO4", "space_group": "I4_1/amd", "property": "surface energy and work function", "of": {"face": "(1 0 0)", "termination": "O, with ScCrO2 at 1.29 Å beneath it as cut"}, "method": {"name": "r²SCAN on a slab", "program": "dft", "known_error": "In our r²SCAN tests on four faces of Fe and Ni, work functions were 0.25 to 1.0 eV too low, and Fe's mean surface energy matched measurement; other magnets' are untested."}, "notes": ["The slab was started in the crystal's magnetic order, and no other was tried at the face.", "The surface stress is rough: in our test on one face of a metal, it went from 0.8 to 1.9 N/m with the mesh and the thickness.", "The moments are sizes, for each element's outermost atoms, however deep those lie. Each is within a sphere whose radius is about 0.4 of its atom's shortest bond, so a change in that bond at the face changes the value by that alone.", "The cut breaks 9.7 Sc–O (2.14 Å) bonds per nm², for the two new faces together.", "The slab's atoms weren't shaken in DFT, so any distortion that orders the orbitals at the face may have been missed. In our tests with a U on six faces whose ions have a choice of orbitals, shaking lowered two surface energies, by 12 and 23%.", "The slab is bare and stoichiometric. A learned potential (PET-OMat) chose its cut and starting positions, from which r²SCAN relaxed it. A reconstruction may have been missed, and no other thickness was tried.", "The remaining notes are on the crystal's structure and ground state.", "Without a U, r²SCAN can turn an insulating oxide or halide with moments into a metal.", "r²SCAN can give a metal moments that are too large, or that the real one lacks, and can choose the wrong order."], "caution": "Some of these results are doubtful; see the notes after them.", "values": {"surface_energy_J_per_m2": 0.6, "work_function_eV": 5.62, "tensile_surface_stress_averaged_over_directions_N_per_m": 2.1, "outer_atoms_move_out_from_slab_middle_A": {"O": 0.0}, "moment_within_spheres_of_topmost_atoms_μB": {"Cr": 0.63}, "their_moment_within_spheres_in_the_crystal_μB": {"Cr": 0.8}}, "structure": {"origin_choice": 2, "cell": {"a": 6.768, "c": 6.07}, "sites": [["Sc", "4a", 0, 0.75, 0.125], ["Cr", "4b", 0, 0.25, 0.375], ["O", "16h", 0, 0.0591, 0.1962]], "relaxed_in": "r²SCAN", "starting_structure": "a calculated one from the Alexandria database", "slab": {"atoms": 48, "thickness_A": 13.5, "surface_cell": {"a": 6.07, "b": 6.77, "gamma": 90.0}}}, "ground_state": {"method": "r²SCAN", "program": "dft", "energy_above_hull_meV_per_atom": 52, "magnetic_order": "ferromagnetic"}, "notes_on_the_results": {"notes": ["In r²SCAN+U (U = 1 eV on Cr) the crystal is a metal. Here it's relaxed and cut without the U, which our slabs keep only for closed shells, or for magnets with a clear gap. The slab's d or f electrons may still have settled in other orbitals than the crystal's, which isn't checked directly.", "The remaining notes are on the crystal's structure and ground state.", "The crystal's relaxation began in space group Fddd with 12 atoms in the primitive cell, and ended within 0.03 Å of the higher symmetry of space group I4_1/amd.", "The Cr ions lie on a symmetry axis and, by a rough count from the net moment, may have their d level partly filled. Uniform strains that split it led to no clearly lower state, but no run started from a Jahn–Teller distortion that alternates from ion to ion. So r²SCAN could have missed a gap that needs such a distortion, or an order of the orbitals or charges."]}, "run_times": {"this_property": ["The learned potential PET-OMat, first guess at the structure, which DFT may not use (12 atoms): 10 s on 4 vCPUs (AMD EPYC).", "The learned potential PET-OMat, screening and relaxations of candidate slabs, 3 runs (at most 96 atoms): from 2.0 min (1 face) to 15 min (13 faces) on 16 vCPUs (AMD EPYC), summing to 19 min.", "r²SCAN relaxation in a fixed cell, 3 runs (spin-polarised, cell with vacuum): from 2.3 min (48 atoms, 36 k-points, 9 steps) to 16 min (72 atoms, 28 k-points, 16 steps) on 16 vCPUs (AMD EPYC), summing to 24 min.", "r²SCAN single point, 6 runs (spin-polarised): from 33 s (12 atoms, 1,500 k-points) to 8.0 min (72 atoms, 60 k-points, cell with vacuum) on 16 vCPUs, summing to 16 min.", "Together these used 16 vCPU-hours.", "These runs were for 3 cuts of its faces together."]}}